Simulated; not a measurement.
{"formula": "Sr2CoO4", "space_group": "I4/mmm", "property": "band gap", "method": {"name": "HSE06, without phonons or spin–orbit coupling", "program": "dft"}, "notes": ["HSE06 exaggerates a metal's splitting of the spins, and can make a half-metal of one that really has no such gap, or no moments.", "The calculation keeps the crystal's symmetry, so it could miss a gap that needs orbitals or charges to order, or atoms to pair.", "The remaining notes are on the crystal's structure and ground state.", "A real form can lie above another if it is made at high pressure or temperature. DFT can also misrank two forms, as r²SCAN puts rutile above anatase, and hcp Co above bcc.", "r²SCAN+U can choose the wrong magnetic order, or give one to a crystal that really has none."], "caution": "Some of these results are doubtful; see the notes after them.", "values": {"band_gap_eV": 0.0, "gap_of_one_spin_eV": 2.36, "sizes_of_the_largest_moments_within_atomic_spheres_μB": {"Co": 2.61, "O": 0.1}}, "structure": {"cell": {"a": 3.884, "c": 12.195}, "sites": [["Sr", "4e", 0, 0, 0.3605], ["Co", "2a", 0, 0, 0], ["O", "4c", 0, 0.5, 0], ["O", "4e", 0, 0, 0.1549]], "relaxed_in": "r²SCAN+U (U = 2.3 eV on Co)", "starting_structure": "a calculated one from the Materials Project"}, "ground_state": {"method": "r²SCAN+U", "program": "dft", "energy_above_hull_meV_per_atom": 11, "band_gap_eV": 0.0, "magnetic_order": "ferromagnetic", "kind_of_order_is_decided_in_this_method": false}, "notes_on_the_results": {"notes": ["It is a half-metal in HSE06: the minority spin has a gap of 2.36 eV, with the Fermi level about 1.4 eV above the gap's lower edge.", "In r²SCAN+U it is a half-metal too.", "The remaining notes are on the crystal's structure and ground state.", "One compound that might be among its lowest competing phases, Sr₅Co₄O₁₂ (from the Materials Project, space group P-3c1, with 126 atoms in its primitive cell), went uncalculated, so the energy above the hull may be too low.", "Another structure of this formula, one from the Materials Project in space group C2/m, lies 11 meV per atom below the crystal.", "The magnetic order is undecided, since the lowest states are too close to rank with confidence.", "The Co ions lie on a symmetry axis and, by a rough count from the net moment, may have their d level partly filled, and no run started from a Jahn–Teller distortion that alternates from ion to ion. So r²SCAN+U could have missed a gap that needs such a distortion, or an order of the orbitals or charges.", "The crystal comes out as a metal with its U, which suits insulators: a U favours moments, and an order of charges or orbitals that would open a gap can be missed."], "on_the_method": {"known_error": "In our tests HSE06 and r²SCAN disagreed on which magnets are half-metals, as on Co₂MnSi and Co₂FeSi, and we have no test of one spin's gap against measurement."}}, "run_times": {"this_property": ["HSE06 single point with band energies, 2 runs (7 atoms, 147 k-points, bands at 5 k-points, spin-polarised): 2.0 min each on 16 vCPUs (AMD EPYC).", "PBEsol+U single point, 6 runs (7 atoms, 32 k-points, spin-polarised): 3 to 10 s each on 4 vCPUs (AMD EPYC), summing to 33 s.", "PBEsol+U search for the lowest filling of the orbitals (7 atoms, 32 k-points, spin-polarised, light settings): 51 s on 4 vCPUs (AMD EPYC).", "Together these used 70 vCPU-minutes."]}}